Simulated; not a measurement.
{"subject": "Diffusion of P in place of Si, with one Si vacancy, along the Σ3 (112)[1-10] symmetric tilt boundary of CoSi2 (fluorite)", "series": ["Vacancies, alone or with a guest, diffusing along the Σ3 (112)[1-10] symmetric tilt boundary of CoSi2 (fluorite), in which the moving element changes", "Diffusion of P in place of Si, with one Si vacancy, along grain boundaries of CoSi2 (fluorite), in which the boundary changes"], "method": "Plane-wave PAW r²SCAN, at a cutoff of 510 eV, with no spin–orbit coupling, zero-point energy, tunnelling or entropy. The periodic cell has 198 sites and one defect, 9.2 Å from its images. Its size is fixed, as are the atoms at its second boundary, 12.1 Å away. The perfect crystal's cell has 96 sites, and meshes that are about as dense. The perfect crystal's lowest form was also relaxed in r²SCAN in a cell of 324 sites. That changes its lowest energy by -0.11 eV in r²SCAN, and the segregation energies count from there. PBEsol and RPBE take r²SCAN's change. The perfect crystal's barriers are still the smaller cell's. A learned potential proposed the defect's forms and the hops between them, some of several atoms at once, within about 4.5 Å of the boundary. An optimiser of ours then relaxed on r²SCAN's forces the forms that might be lowest, and the forms and saddles of the lowest routes, aiming at 0.03 eV/Å, on 4 k-points and with a Gaussian smearing of 0.25 eV. Those runs had no spin. It passed by those of the host's hops that the potential, corrected by the case's DFT results, put about 0.3 eV or more under their route's top. Hops in which atoms pass from site to site in a ring round the cell, or that take an antisite about half its width from the rest of the defect, were left out. Each relaxed hop was traced from end to end, in steps that move no atom by more than about 1 Å, so a short one may have no points but its ends and its top. No frequencies were calculated. Each energy is a single point on 24 k-points, with a search for lower electronic states, extrapolated from a smearing of 0.15 eV. There the program solves a few k-points and interpolates to the rest, and the search's trials take a coarser mesh. The other methods are such single points on r²SCAN's deciding structures, on 24 k-points, scaled to their own volume of CoSi2: PBEsol (390 eV, lengths × 0.9993) and RPBE (390 eV, lengths × 1.0144). Lengths, charges and moments are r²SCAN's. A route is a chain of hops that carries P on without end, at least partly along the named direction, and its migration barrier is its highest point over that defect's lowest form. A guest and its vacancy or extra atom travel together, within about half the cell's width, so routes on which they part are left out. Of the host's atoms only Si was sent from site to site, so forms and routes with antisites weren't sought, though any that turned up count. They could raise or lower the barrier. Each migration barrier counts from the lowest state in its own cell, so where the boundary binds the mover it can have a higher one than the crystal and still carry more.", "known_errors": "In random cases without a gap, a second search, twice as hard and on another potential, changed the easiest direction's value by 0.03 eV on average (2% of the mean value), and by over 0.1 eV in 4 of 32, and the other direction's by 0.02 eV on average (1% of the mean value), and by over 0.1 eV in 3 of 32. In tests, mostly of metals' grain boundaries, a new search in a cell of about twice the area changed the easiest direction's value by 0.15 eV on average (8% of the mean value), and by over 0.1 eV in 7 of 12, and the other direction's by 0.13 eV on average (6% of the mean value), and by over 0.1 eV in 3 of 11. One ordered boundary or interface at 0 K isn't a real one, which is more disordered and has many routes. ", "lab_check": "Too few measurements could be compared to pass or fail our migration barriers in conducting compounds. The mean error of r²SCAN was 1.56 eV for 3 loosely measured activation energies of guests in films of TiN (205% of their size, with all of ours too high). Such measurements disagree widely, and a film may have open gaps between its grains.", "clean_boundary": {"method": "r²SCAN", "crystal": "fluorite", "sigma": 3, "disorientation_deg": 60.0, "energy_J_m2": 0.712, "excess_volume_A": 0.14, "roomiest_hole_radius_A": 2.33, "roomiest_hole_radius_in_the_bulk_A": 2.3, "repeat_in_coincidence_cells": 1, "found_by": "A search of 869 trials on interatomic potentials, ranked by the learned PET-MAD, varied the grains' slide, the boundary's number of atoms and its repeat, at the crystal's composition. r²SCAN relaxed the lowest candidates, and this is the lowest of those that ended soundly, or the simplest that ties with it."}, "in_the_perfect_crystal": [{"defect": "P in place of Si, with one Si vacancy", "searched": {"PET-MAD": {"starts": 105, "forms": 16, "paths": 53}, "r²SCAN": {"forms": 4, "paths": 4, "further_tops_looked_at": 1}}, "forms": [{"form": "A", "P": {"neighbours_A": {"Co": [2.22, 2.22, 2.23, 2.24], "Si": [2.67, 2.67, 2.67, 2.68, 2.68]}, "next_atom_beyond_those_A": 3.68, "Voronoi_volume_A3": 13.5, "from_the_nearest_Si_site_A": 0.02, "Bader_charge_e": -0.4}, "emptiest_Si_site_before_it_was_emptied": {"neighbours_A": {"Co": [2.3, 2.3, 2.3, 2.3], "Si": [2.66, 2.66, 2.66, 2.66, 2.66, 2.66]}, "next_atom_beyond_those_A": 3.76, "Voronoi_volume_A3": 13.5}, "nearest_atom_to_that_site_now_A": 2.14, "P_to_that_A": 2.68, "over_the_lowest_form_eV": {"r²SCAN": 0.0}}, {"form": "B", "P": {"neighbours_A": {"Co": [2.19, 2.2, 2.24, 2.32], "Si": [2.6, 2.63, 2.71, 2.78, 2.79]}, "next_atom_beyond_those_A": 3.7, "Voronoi_volume_A3": 14.5, "from_the_nearest_Si_site_A": 0.08, "Bader_charge_e": -0.44}, "emptiest_Si_site_before_it_was_emptied": {"neighbours_A": {"Co": [2.3, 2.3, 2.3, 2.3], "Si": [2.66, 2.66, 2.66, 2.66, 2.66, 2.66]}, "next_atom_beyond_those_A": 3.76, "Voronoi_volume_A3": 13.5}, "nearest_atom_to_that_site_now_A": 2.15, "P_to_that_A": 2.64, "host_atoms_well_off_their_sites": 1, "over_the_lowest_form_eV": {"r²SCAN": 1.07}}], "main_hops": [{"hop": 1, "between_forms": ["B", "B"], "atoms_that_move_A": [["P", 2.62]], "P_at_the_top": {"neighbours_A": {"Co": [2.19, 2.19], "Si": [2.41, 2.47]}, "next_atom_beyond_those_A": 2.72, "Voronoi_volume_A3": 15.6, "Bader_charge_e": -0.57}, "top_over_its_two_ends_eV": {"r²SCAN": [0.57, 0.57]}, "top_over_the_lowest_form_eV": {"r²SCAN": 1.64}}, {"hop": 2, "between_forms": ["A", "B"], "atoms_that_move_A": [["Co", 2.5]], "Co_at_the_top": {"neighbours_A": {"P": [2.1], "Si": [2.18, 2.18]}, "next_atom_beyond_those_A": 2.7, "Voronoi_volume_A3": 14.9, "Bader_charge_e": -0.12, "moment_muB": 1.21}, "top_over_its_two_ends_eV": {"r²SCAN": [1.98, 0.9]}, "top_over_the_lowest_form_eV": {"r²SCAN": 1.98}}, {"hop": 3, "between_forms": ["A", "one that isn't listed"], "atoms_that_move_A": [["Si", 2.73]], "Si_at_the_top": {"neighbours_A": {"Co": [2.12, 2.13]}, "next_atom_beyond_those_A": 2.61, "Voronoi_volume_A3": 15.5, "Bader_charge_e": 0.8}, "top_over_the_lowest_form_eV": {"r²SCAN": 2.0}}], "lowest_route_in_any_direction": {"hops_in_a_repeat": 10, "repeat_A": 3.76, "highest_hop": 3, "migration_barrier_eV": {"r²SCAN": 2.0, "PBEsol": 1.88, "RPBE": 1.77}}}], "at_the_boundary": [{"defect": "P in place of Si, with one Si vacancy", "searched": {"PET-MAD": {"starts": 665, "forms": 337, "paths": 1076}, "r²SCAN": {"forms": 43, "paths": 21, "further_tops_looked_at": 46}}, "forms": [{"form": "A", "P": {"height_A": 3.3, "neighbours_A": {"Co": [2.17, 2.19, 2.23, 2.23], "Si": [2.66, 2.66, 2.66, 2.66, 2.67]}, "next_atom_beyond_those_A": 3.62, "Voronoi_volume_A3": 13.1, "from_the_nearest_Si_site_A": 0.03, "Bader_charge_e": -0.39}, "emptiest_Si_site_before_it_was_emptied": {"height_A": 1.17, "neighbours_A": {"Co": [2.22, 2.31, 2.34, 2.34], "Si": [2.52, 2.56, 2.56, 2.6]}, "next_atom_beyond_those_A": 3.01, "Voronoi_volume_A3": 13.7}, "nearest_atom_to_that_site_now_A": 2.0, "P_to_that_A": 2.63, "over_the_lowest_form_eV": {"r²SCAN": 0.0}}, {"form": "B", "P": {"height_A": 0.07, "neighbours_A": {"Co": [2.25, 2.27, 2.27], "Si": [2.42, 2.49]}, "next_atom_beyond_those_A": 2.84, "Voronoi_volume_A3": 16.0, "from_the_nearest_Si_site_A": 0.3, "Bader_charge_e": -0.56}, "emptiest_Si_site_before_it_was_emptied": {"height_A": 1.17, "neighbours_A": {"Co": [2.22, 2.31, 2.34, 2.34], "Si": [2.52, 2.56, 2.56, 2.6]}, "next_atom_beyond_those_A": 3.01, "Voronoi_volume_A3": 13.7}, "nearest_atom_to_that_site_now_A": 1.91, "P_to_that_A": 3.37, "over_the_lowest_form_eV": {"r²SCAN": 0.31}}, {"form": "C", "P": {"height_A": 1.32, "neighbours_A": {"Co": [2.18, 2.24, 2.26], "Si": [2.39, 2.61, 2.61, 2.65, 2.72]}, "next_atom_beyond_those_A": 3.63, "Voronoi_volume_A3": 15.4, "from_the_nearest_Si_site_A": 0.12, "Bader_charge_e": -0.64}, "emptiest_Si_site_before_it_was_emptied": {"height_A": 0.0, "neighbours_A": {"Co": [2.22, 2.25, 2.4], "Si": [2.5, 2.6, 2.6, 2.76, 2.76]}, "next_atom_beyond_those_A": 3.14, "Voronoi_volume_A3": 15.8}, "nearest_atom_to_that_site_now_A": 2.36, "P_to_that_A": 2.49, "over_the_lowest_form_eV": {"r²SCAN": 0.62}}, {"form": "D", "P": {"height_A": 0.39, "neighbours_A": {"Co": [2.2, 2.21, 2.22, 2.24, 2.26], "Si": [2.59, 2.61, 2.62, 2.77]}, "next_atom_beyond_those_A": 3.27, "Voronoi_volume_A3": 12.1, "from_the_nearest_Si_site_A": 0.31, "Bader_charge_e": -0.44}, "emptiest_Si_site_before_it_was_emptied": {"height_A": 0.15, "neighbours_A": {"Co": [2.31, 2.31, 2.36, 2.36, 2.39], "Si": [2.6, 2.6, 2.62, 2.77]}, "next_atom_beyond_those_A": 3.01, "Voronoi_volume_A3": 13.2}, "nearest_atom_to_that_site_now_A": 2.27, "P_to_that_A": 3.79, "over_the_lowest_form_eV": {"r²SCAN": 0.77}}, {"form": "E", "P": {"height_A": 0.03, "neighbours_A": {"Co": [2.15, 2.18, 2.23]}, "next_atom_beyond_those_A": 2.48, "Voronoi_volume_A3": 15.2, "from_the_nearest_Si_site_A": 0.04, "Bader_charge_e": -0.47}, "emptiest_Si_site_before_it_was_emptied": {"height_A": 0.0, "neighbours_A": {"Co": [2.22, 2.25, 2.4], "Si": [2.5, 2.6, 2.6, 2.76, 2.76]}, "next_atom_beyond_those_A": 3.14, "Voronoi_volume_A3": 15.8}, "nearest_atom_to_that_site_now_A": 2.36, "P_to_that_A": 3.75, "over_the_lowest_form_eV": {"r²SCAN": 0.94}}, {"form": "F", "P": {"height_A": 0.03, "neighbours_A": {"Co": [2.24, 2.31, 2.37], "Si": [2.46, 2.54, 2.54]}, "next_atom_beyond_those_A": 3.12, "Voronoi_volume_A3": 15.4, "from_the_nearest_Si_site_A": 0.73, "Bader_charge_e": -0.63}, "emptiest_Si_site_before_it_was_emptied": {"height_A": 1.38, "neighbours_A": {"Co": [2.24, 2.24, 2.29], "Si": [2.42, 2.59, 2.59, 2.6, 2.6, 2.61]}, "next_atom_beyond_those_A": 3.61, "Voronoi_volume_A3": 13.3}, "nearest_atom_to_that_site_now_A": 2.16, "P_to_that_A": 2.16, "over_the_lowest_form_eV": {"r²SCAN": 1.05}}, {"form": "G", "P": {"height_A": 0.12, "neighbours_A": {"Co": [2.21, 2.24, 2.32, 2.35, 2.57], "Si": [2.29, 2.57, 2.59]}, "next_atom_beyond_those_A": 3.02, "Voronoi_volume_A3": 12.9, "from_the_nearest_Si_site_A": 1.37, "Bader_charge_e": -0.6}, "emptiest_Si_site_before_it_was_emptied": {"height_A": 0.97, "neighbours_A": {"Co": [2.28, 2.29, 2.29, 2.73], "Si": [2.42, 2.7, 2.72, 2.72, 2.76, 2.76]}, "next_atom_beyond_those_A": 3.43, "Voronoi_volume_A3": 14.1}, "nearest_atom_to_that_site_now_A": 2.1, "P_to_that_A": 2.35, "over_the_lowest_form_eV": {"r²SCAN": 1.81}}], "main_hops": [{"hop": 1, "between_forms": ["F", "C"], "atoms_that_move_A": [["P", 2.04]], "P_at_the_top": {"height_A": 0.55, "neighbours_A": {"Co": [2.17], "Si": [2.25, 2.34]}, "next_atom_beyond_those_A": 2.6, "Voronoi_volume_A3": 17.0, "Bader_charge_e": -0.88}, "top_over_its_two_ends_eV": {"r²SCAN": [0.31, 0.74]}, "top_over_the_lowest_form_eV": {"r²SCAN": 1.36}}, {"hop": 2, "between_forms": ["B", "E"], "atoms_that_move_A": [["Si", 3.4]], "Si_at_the_top": {"height_A": 0.28, "neighbours_A": {"Co": [2.22, 2.35], "Si": [2.37], "P": [2.41]}, "next_atom_beyond_those_A": 2.66, "Voronoi_volume_A3": 15.7, "Bader_charge_e": 0.42}, "top_over_its_two_ends_eV": {"r²SCAN": [1.65, 1.02]}, "top_over_the_lowest_form_eV": {"r²SCAN": 1.96}}, {"hop": 3, "between_forms": ["G", "D"], "atoms_that_move_A": [["Si", 3.19], ["P", 1.27]], "P_at_the_top": {"height_A": 0.36, "neighbours_A": {"Co": [2.19, 2.22, 2.22, 2.24, 2.27], "Si": [2.61, 2.61, 2.65, 2.66]}, "next_atom_beyond_those_A": 3.2, "Voronoi_volume_A3": 12.3, "Bader_charge_e": -0.42}, "top_over_its_two_ends_eV": {"r²SCAN": [0.4, 1.43]}, "top_over_the_lowest_form_eV": {"r²SCAN": 2.2}}], "lowest_route_along_[1-10]": {"hops_in_a_repeat": 12, "repeat_A": {"[1-10]": 3.76, "[11-1]": 0.0}, "highest_hop": 2, "migration_barrier_eV": {"r²SCAN": 1.96, "PBEsol": 1.78, "RPBE": 1.63}}, "lowest_route_along_[11-1]": {"hops_in_a_repeat": 17, "repeat_A": {"[1-10]": 0.0, "[11-1]": 9.21}, "highest_hop": 3, "migration_barrier_eV": {"r²SCAN": 2.2, "PBEsol": 2.09, "RPBE": 2.0}}}], "result": {"in the perfect crystal": {"migration_barrier_eV": {"r²SCAN": 2.0, "PBEsol": 1.88, "RPBE": 1.77}}, "along [1-10]": {"migration_barrier_eV": {"r²SCAN": 1.96, "PBEsol": 1.78, "RPBE": 1.63}}, "along [11-1]": {"migration_barrier_eV": {"r²SCAN": 2.2, "PBEsol": 2.09, "RPBE": 2.0}}, "segregation_energy_eV_negative_if_bound": {"r²SCAN": -0.8, "PBEsol": -0.83, "RPBE": -0.66}, "easiest_top_over_the_lowest_state_in_the_perfect_crystal_eV": {"r²SCAN": 1.16, "PBEsol": 0.94, "RPBE": 0.97}, "easiest_direction_less_the_perfect_crystal_eV": {"r²SCAN": -0.04, "PBEsol": -0.1, "RPBE": -0.14}, "agreement": "In PBEsol and RPBE the migration barrier is lower along the boundary. In r²SCAN the difference is within 0.05 eV of zero. They span 0.10 eV, or 71% of the largest.", "with_the_segregation_energy_counted": {"about": "That difference plus the segregation energy is the change in the activation energy of the flux that this defect carries, while it's dilute and in equilibrium with the perfect crystal. A strongly bound one soon fills its sites, and then gains less. Another defect may carry more.", "easiest_direction_less_the_perfect_crystal_eV": {"r²SCAN": -0.84, "PBEsol": -0.94, "RPBE": -0.8}, "agreement": "The methods agree on the sign. In r²SCAN, PBEsol and RPBE that flux has a lower activation energy along the boundary. They span 0.14 eV, or 15% of the largest."}, "log10_rates": {"about": "The common logarithm of (kT/h) exp(−E/kT), per second, with that migration barrier as E. The prefactor is assumed, and entropies and correlation are left out, so it may be off by a few powers of ten. It's for a defect that is already there.", "at_100_C": {"easiest direction": {"r²SCAN": -13.6, "PBEsol": -11.2, "RPBE": -9.1, "spread": 4.5}, "perfect crystal": {"r²SCAN": -14.1, "PBEsol": -12.5, "RPBE": -11.0, "spread": 3.1}}, "at_400_C": {"easiest direction": {"r²SCAN": -1.5, "PBEsol": -0.2, "RPBE": 0.9, "spread": 2.4}, "perfect crystal": {"r²SCAN": -1.8, "PBEsol": -0.9, "RPBE": -0.1, "spread": 1.7}}}}, "structures": {"of": "P in place of Si, with one Si vacancy, at the boundary, relaxed in r²SCAN", "cell_A": [[11.276, 0.0, 0.0], [0.0, 9.2068, 0.0], [0.0, 0.0, 24.1439]], "boundary_at_z_A": 12.07, "symbols": "Co Co Co Co Co Co Co Co Co Si Si Si Si Si Si Si Si Si Si Si Si Si Si Si Si Si Si Co Co Co Co Co Co Co Co Co Co Co Co Co Co Co Co Co Co Co Co Co Co Co Co Co Co Co Co Co Co Co Co Co Co Co Co Co Co Co Co Co Co Co Co Co Co Co Co Co Co Co Co Co Co Co Co Co Si Si Si Si Si Si Si Si Si Si Si Si Si Si Si Si Si Si Si Si Si Si Si Si Si Si Si Si Si Si Si Si Si Si Si Si Si Si Si Si Si Si Si Si Si Si Si Si Si Si Si Si Si Si Si Si Si Si Si Si Si Si Si Si Si Si Si Si Si Si Si Si Si Si Si Si Si Si Si Si Si Si Si Si Si Si Si Si Si Si Si Si Si Si Si Si Si Si Si Si Si Si Si Si Si Si Si Si Si Si Si Si P", "lowest_form_A": [[0.94, 4.94, 1.14], [0.94, 4.34, 22.95], [2.82, 7.7, 24.0], [4.7, 4.94, 1.14], [4.7, 4.34, 22.95], [6.58, 7.7, 24.0], [8.46, 4.94, 1.14], [8.46, 4.34, 22.95], [10.34, 7.7, 24.0], [0.94, 2.66, 0.97], [0.94, 7.25, 1.17], [0.94, 2.05, 22.77], [0.94, 6.71, 22.86], [2.82, 5.31, 23.99], [2.82, 0.88, 24.14], [4.7, 2.66, 0.97], [4.7, 7.25, 1.17], [4.7, 2.05, 22.77], [4.7, 6.71, 22.86], [6.58, 5.31, 23.99], [6.58, 0.88, 24.14], [8.46, 2.66, 0.97], [8.46, 7.25, 1.17], [8.46, 2.05, 22.77], [8.46, 6.71, 22.86], [10.34, 5.31, 23.99], [10.34, 0.88, 24.14], [2.82, 1.85, 2.01], [0.94, 8.05, 3.25], [2.82, 4.93, 4.36], [0.94, 1.87, 5.38], [2.82, 8.01, 6.52], [0.94, 4.92, 7.62], [2.82, 1.86, 8.7], [0.94, 7.98, 9.8], [2.82, 4.91, 10.94], [1.01, 1.64, 12.07], [2.82, 3.96, 13.25], [0.97, 7.33, 14.02], [2.82, 1.31, 15.18], [0.99, 4.27, 16.38], [2.82, 7.39, 17.37], [0.96, 1.2, 18.56], [2.82, 4.27, 19.66], [0.94, 7.33, 20.68], [2.82, 1.18, 21.91], [6.58, 1.85, 2.01], [4.7, 8.05, 3.25], [6.58, 4.93, 4.36], [4.7, 1.87, 5.38], [6.58, 8.0, 6.52], [4.69, 4.92, 7.62], [6.56, 1.85, 8.69], [4.69, 7.98, 9.8], [6.58, 4.87, 10.89], [4.62, 1.64, 12.07], [6.55, 4.23, 13.22], [4.66, 7.33, 14.02], [6.59, 1.13, 15.34], [4.64, 4.27, 16.38], [6.56, 7.32, 17.4], [4.68, 1.2, 18.56], [6.57, 4.24, 19.66], [4.7, 7.33, 20.68], [6.58, 1.17, 21.9], [10.34, 1.85, 2.01], [8.46, 8.05, 3.25], [10.34, 4.93, 4.36], [8.46, 1.86, 5.39], [10.34, 8.0, 6.52], [8.46, 4.92, 7.61], [10.35, 1.85, 8.69], [8.45, 8.0, 9.82], [10.32, 4.87, 10.89], [8.46, 1.54, 11.99], [10.36, 4.23, 13.22], [8.45, 7.34, 14.06], [10.32, 1.12, 15.34], [8.46, 4.26, 16.41], [10.35, 7.32, 17.4], [8.46, 1.18, 18.6], [10.34, 4.24, 19.66], [8.46, 7.32, 20.68], [10.34, 1.17, 21.9], [2.82, 8.72, 2.1], [2.82, 4.17, 2.22], [0.94, 1.13, 3.21], [0.94, 5.71, 3.27], [2.82, 2.61, 4.27], [2.82, 7.24, 4.35], [0.94, 8.77, 5.43], [0.94, 4.17, 5.44], [2.82, 1.1, 6.5], [2.82, 5.7, 6.53], [0.95, 2.62, 7.58], [0.94, 7.23, 7.6], [2.82, 8.76, 8.66], [2.82, 4.15, 8.72], [0.95, 1.07, 9.8], [0.94, 5.63, 9.77], [2.82, 7.17, 10.73], [2.82, 2.54, 10.91], [0.94, 3.97, 11.87], [1.0, 8.45, 12.01], [2.82, 6.33, 13.03], [0.95, 0.47, 14.17], [0.95, 5.03, 14.25], [2.82, 8.16, 15.2], [0.95, 6.59, 16.29], [0.92, 1.95, 16.4], [2.82, 0.48, 17.37], [2.82, 5.08, 17.51], [0.94, 8.1, 18.5], [0.95, 3.5, 18.56], [2.82, 6.58, 19.57], [2.82, 1.97, 19.68], [0.94, 0.44, 20.71], [0.94, 5.04, 20.73], [2.82, 8.1, 21.71], [2.82, 3.58, 21.83], [6.58, 8.72, 2.1], [6.58, 4.17, 2.22], [4.7, 1.13, 3.21], [4.7, 5.71, 3.27], [6.58, 2.61, 4.27], [6.58, 7.24, 4.35], [4.7, 8.77, 5.43], [4.7, 4.17, 5.44], [6.57, 1.1, 6.49], [6.57, 5.69, 6.53], [4.69, 2.62, 7.58], [4.7, 7.23, 7.6], [6.57, 8.76, 8.66], [6.58, 4.15, 8.69], [4.68, 1.07, 9.8], [4.7, 5.63, 9.77], [6.57, 7.16, 10.71], [6.55, 2.48, 10.86], [4.69, 3.97, 11.87], [4.63, 8.45, 12.01], [6.57, 6.53, 13.03], [6.59, 1.92, 13.28], [4.69, 0.47, 14.17], [4.68, 5.03, 14.25], [6.55, 8.06, 15.22], [6.57, 3.48, 15.35], [4.68, 6.59, 16.29], [4.72, 1.95, 16.4], [6.58, 0.41, 17.5], [6.56, 5.02, 17.47], [4.69, 8.1, 18.5], [4.69, 3.5, 18.56], [6.58, 6.55, 19.59], [6.57, 1.95, 19.67], [4.7, 0.44, 20.71], [4.7, 5.04, 20.73], [6.58, 8.1, 21.71], [6.58, 3.57, 21.83], [10.34, 8.72, 2.1], [10.34, 4.17, 2.22], [8.46, 1.13, 3.21], [8.46, 5.71, 3.27], [10.34, 2.61, 4.27], [10.34, 7.24, 4.35], [8.46, 8.77, 5.43], [8.46, 4.16, 5.43], [10.34, 1.1, 6.49], [10.34, 5.69, 6.53], [8.46, 2.62, 7.58], [8.46, 7.23, 7.61], [10.34, 8.76, 8.66], [10.34, 4.15, 8.69], [8.46, 1.08, 9.71], [8.46, 5.63, 9.76], [10.34, 7.16, 10.71], [10.36, 2.49, 10.86], [8.46, 3.91, 11.91], [8.46, 8.36, 12.04], [10.34, 6.53, 13.03], [10.33, 1.92, 13.28], [8.46, 0.46, 14.17], [8.45, 5.02, 14.26], [10.36, 8.06, 15.22], [10.34, 3.48, 15.35], [8.46, 6.58, 16.31], [8.46, 1.95, 16.43], [10.34, 0.41, 17.5], [10.35, 5.02, 17.47], [8.46, 8.08, 18.5], [8.46, 3.49, 18.58], [10.34, 6.55, 19.59], [10.34, 1.95, 19.67], [8.46, 0.42, 20.73], [8.46, 5.03, 20.73], [10.34, 8.1, 21.71], [10.34, 3.57, 21.83], [2.82, 3.5, 15.37]], "top_of_the_easiest_route_A": [[0.94, 4.94, 1.14], [0.94, 4.34, 22.95], [2.82, 7.7, 24.0], [4.7, 4.94, 1.14], [4.7, 4.34, 22.95], [6.58, 7.7, 24.0], [8.46, 4.94, 1.14], [8.46, 4.34, 22.95], [10.34, 7.7, 24.0], [0.94, 2.66, 0.97], [0.94, 7.25, 1.17], [0.94, 2.05, 22.77], [0.94, 6.71, 22.86], [2.82, 5.31, 23.99], [2.82, 0.88, 24.14], [4.7, 2.66, 0.97], [4.7, 7.25, 1.17], [4.7, 2.05, 22.77], [4.7, 6.71, 22.86], [6.58, 5.31, 23.99], [6.58, 0.88, 24.14], [8.46, 2.66, 0.97], [8.46, 7.25, 1.17], [8.46, 2.05, 22.77], [8.46, 6.71, 22.86], [10.34, 5.31, 23.99], [10.34, 0.88, 24.14], [2.82, 1.86, 2.01], [0.94, 8.06, 3.25], [2.82, 4.95, 4.36], [0.95, 1.89, 5.37], [2.81, 8.04, 6.53], [0.94, 4.96, 7.61], [2.84, 1.93, 8.7], [0.9, 8.01, 9.87], [2.76, 4.99, 10.94], [1.18, 1.51, 12.05], [2.84, 3.84, 13.17], [0.95, 7.3, 13.97], [2.82, 1.18, 15.1], [0.93, 4.25, 16.4], [2.79, 7.33, 17.39], [0.96, 1.18, 18.55], [2.82, 4.24, 19.66], [0.94, 7.32, 20.68], [2.82, 1.17, 21.91], [6.58, 1.85, 2.01], [4.7, 8.06, 3.26], [6.58, 4.95, 4.36], [4.7, 1.9, 5.38], [6.58, 8.03, 6.53], [4.69, 4.97, 7.63], [6.61, 1.9, 8.65], [4.68, 8.05, 9.75], [6.63, 4.91, 10.86], [4.82, 1.97, 12.02], [6.45, 4.1, 13.16], [4.63, 7.21, 14.15], [6.6, 1.07, 15.32], [4.69, 4.22, 16.42], [6.57, 7.28, 17.42], [4.67, 1.16, 18.54], [6.57, 4.22, 19.67], [4.69, 7.31, 20.68], [6.57, 1.16, 21.9], [10.34, 1.85, 2.01], [8.46, 8.05, 3.25], [10.34, 4.94, 4.35], [8.47, 1.89, 5.37], [10.34, 8.02, 6.53], [8.47, 4.97, 7.6], [10.38, 1.87, 8.66], [8.45, 8.04, 9.86], [10.34, 4.83, 10.89], [8.56, 1.45, 11.94], [10.3, 4.23, 13.24], [8.43, 7.28, 14.07], [10.33, 1.1, 15.33], [8.43, 4.22, 16.4], [10.34, 7.3, 17.39], [8.45, 1.16, 18.59], [10.33, 4.23, 19.66], [8.46, 7.31, 20.68], [10.34, 1.17, 21.9], [2.82, 8.73, 2.1], [2.82, 4.18, 2.22], [0.94, 1.14, 3.21], [0.94, 5.72, 3.27], [2.83, 2.63, 4.27], [2.82, 7.26, 4.36], [0.94, 8.8, 5.43], [0.94, 4.19, 5.44], [2.83, 1.14, 6.5], [2.82, 5.73, 6.52], [0.97, 2.66, 7.56], [0.94, 7.26, 7.64], [2.8, 8.82, 8.68], [2.82, 4.22, 8.72], [0.98, 1.11, 9.73], [0.92, 5.67, 9.77], [2.89, 7.26, 10.77], [2.87, 2.62, 10.88], [0.9, 3.88, 11.94], [2.83, 6.2, 13.08], [0.9, 0.41, 14.23], [0.95, 4.96, 14.24], [2.8, 8.06, 15.23], [2.81, 3.44, 15.38], [0.93, 6.56, 16.28], [0.94, 1.93, 16.38], [2.81, 0.42, 17.36], [2.81, 5.01, 17.48], [0.93, 8.08, 18.5], [0.94, 3.48, 18.56], [2.81, 6.55, 19.58], [2.82, 1.94, 19.67], [0.94, 0.42, 20.71], [0.94, 5.02, 20.73], [2.82, 8.09, 21.7], [2.82, 3.57, 21.83], [6.58, 8.72, 2.1], [6.58, 4.18, 2.22], [4.7, 1.14, 3.21], [4.7, 5.72, 3.27], [6.58, 2.63, 4.26], [6.58, 7.26, 4.36], [4.7, 8.8, 5.43], [4.7, 4.2, 5.45], [6.58, 1.13, 6.47], [6.58, 5.73, 6.52], [4.71, 2.66, 7.58], [4.7, 7.27, 7.6], [6.57, 8.81, 8.68], [6.59, 4.2, 8.67], [4.73, 1.14, 9.79], [4.7, 5.72, 9.76], [6.51, 7.22, 10.74], [6.66, 2.54, 10.81], [4.67, 4.16, 11.77], [3.25, 9.64, 12.35], [6.52, 6.45, 13.05], [6.72, 1.84, 13.24], [4.76, 0.33, 14.18], [4.65, 4.92, 14.28], [6.55, 7.99, 15.23], [6.56, 3.41, 15.33], [4.68, 6.52, 16.34], [4.69, 1.9, 16.35], [6.58, 0.38, 17.49], [6.57, 4.99, 17.49], [4.68, 8.07, 18.5], [4.69, 3.46, 18.58], [6.57, 6.53, 19.6], [6.56, 1.93, 19.66], [4.69, 0.42, 20.7], [4.7, 5.02, 20.73], [6.58, 8.09, 21.71], [6.58, 3.56, 21.83], [10.34, 8.72, 2.1], [10.34, 4.18, 2.21], [8.46, 1.14, 3.2], [8.46, 5.72, 3.27], [10.34, 2.63, 4.26], [10.34, 7.26, 4.36], [8.46, 8.79, 5.43], [8.46, 4.19, 5.43], [10.35, 1.12, 6.47], [10.35, 5.72, 6.52], [8.49, 2.66, 7.55], [8.46, 7.26, 7.62], [10.34, 8.77, 8.68], [10.34, 4.17, 8.68], [8.48, 1.1, 9.65], [8.47, 5.68, 9.76], [10.32, 7.13, 10.72], [10.39, 2.47, 10.83], [8.45, 3.88, 11.93], [8.48, 8.3, 12.08], [10.3, 6.48, 13.04], [10.41, 1.91, 13.25], [8.5, 0.4, 14.18], [8.37, 4.97, 14.24], [10.34, 8.01, 15.21], [10.32, 3.44, 15.35], [8.45, 6.53, 16.32], [8.45, 1.91, 16.42], [10.33, 0.4, 17.5], [10.32, 4.99, 17.47], [8.45, 8.06, 18.5], [8.45, 3.46, 18.58], [10.33, 6.54, 19.58], [10.35, 1.93, 19.66], [8.46, 0.42, 20.73], [8.45, 5.02, 20.73], [10.34, 8.09, 21.71], [10.34, 3.56, 21.83], [1.19, 8.43, 12.04]]}, "run_times": ["search for forms and paths on the learned potential PET-MAD (197 atoms): 16,926 s on 16 vCPUs (AMD EPYC 9755).", "r²SCAN relaxations of forms, paths and saddles in the DFT code, 20 runs (197 atoms): 15 to 226 s each on one H100.", "force constants on the learned potential PET-MAD, from which DFT's optimiser starts, 16 runs (197 atoms): 78 to 798 s each on 8 vCPUs (AMD EPYC 9755).", "search for forms and paths on the learned potential PET-MAD, 17 runs (95 to 197 atoms): 2 to 6,213 s each on 8 vCPUs (AMD EPYC, AMD EPYC 9755, Intel Xeon).", "r²SCAN single point, with a search for lower electronic states, in the DFT code, 14 runs (95 to 324 atoms): 42 to 90 s each on one H100.", "PBEsol stresses of the perfect crystal, for its lattice, in the DFT code (3 atoms): 6 s on 16 vCPUs (AMD EPYC).", "PBEsol single point, with a search for lower electronic states, in the DFT code, 3 runs (197 atoms): 23 to 25 s each on one H100.", "RPBE stresses of the perfect crystal, for its lattice, in the DFT code (3 atoms): 6 s on 16 vCPUs (AMD EPYC).", "RPBE single point, with a search for lower electronic states, in the DFT code, 3 runs (197 atoms): 25 to 30 s each on one H100.", "PBEsol single point, with a search for lower electronic states, in the DFT code (198 atoms): 27 s on one H200.", "RPBE single point, with a search for lower electronic states, in the DFT code (198 atoms): 28 s on one H200.", "r²SCAN relaxations of forms, paths and saddles in the DFT code, 6 runs (95 atoms): 347 to 1,019 s each on 8 vCPUs (AMD EPYC 9755, Intel Xeon).", "r²SCAN single point, with a search for lower electronic states, in the DFT code, 6 runs (95 to 96 atoms): 340 to 878 s each on 8 vCPUs (AMD EPYC, AMD EPYC 9755, Intel Xeon).", "r²SCAN single point, with a search for lower electronic states, in the DFT code, in which at least one calculation stopped for want of memory (95 atoms): 810 s on 8 vCPUs (Intel Xeon).", "PBEsol single point, with a search for lower electronic states, in the DFT code, 4 runs (95 to 96 atoms): 149 to 494 s each on 8 vCPUs (AMD EPYC, AMD EPYC 9755, Intel Xeon).", "RPBE single point, with a search for lower electronic states, in the DFT code, 4 runs (95 to 96 atoms): 137 to 273 s each on 8 vCPUs (AMD EPYC, AMD EPYC 9755, Intel Xeon).", "r²SCAN relaxation (95 atoms): 93 s on 8 vCPUs (AMD EPYC 9755).", "r²SCAN relaxation (323 atoms): 15 s on one H100."]}